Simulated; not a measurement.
{"formula": "La2Pd4GaGe3", "space_group": "P-4m2", "property": "relaxed structure and formation energy", "method": {"name": "r²SCAN", "program": "dft", "known_error": "On alloys and other crystals with few anions or none in our tests, it missed measured formation enthalpies by 0.05 eV per atom and volumes by 1.5% on average. Its competing phases and elements may have used any of our builds. Put on one zero, their energies agreed within 0.13 meV per atom in nine of ten, but about one magnetic run in fifty ended in another state."}, "notes": ["A learned potential took the relaxation's first steps, and DFT finished it. No distortion of lower symmetry was looked for, except any that an order of spins or orbitals brings, so the crystal may be unstable against one.", "The hull is built from a list of measured and predicted phases of these elements, in the same method. Most of those were relaxed by a learned potential and then loosely by DFT, which in a few left the potential's cell as it was.", "In our tests the cohesive energies of 22 transition metals missed by 0.4 eV per atom on average, and a compound carries its elements' errors in proportion.", "The states at the Fermi level are averaged over about 0.1 eV.", "A label such as Pd1 counts that element's sites, in the structure's order.", "Our list of phases has no other structure of this formula, so none was compared."], "values": {"formation_energy_eV_per_atom": -0.896, "energy_above_hull_meV_per_atom": 0, "cohesive_energy_eV_per_atom": 4.77, "band_gap_eV": 0.0, "states_at_fermi_level_per_eV_per_atom": 0.57, "unenhanced_sommerfeld_coefficient_mJ_per_K2_per_mol_of_atoms": 1.34, "density_g_per_cm3": 8.46, "volume_Å3_per_atom": 19.45, "magnetic_order": "none", "dimensions_of_bonding": 3, "is_polar": false, "nearest_neighbours_Å": {"Pd–Ge": 2.49, "Pd–Ga": 2.54, "La–Pd": 3.33}, "neighbours": {"La": "8 Pd (4 at 3.33 and 4 at 3.37 Å), 6 Ge at 3.34 Å and 2 Ga at 3.34 Å [1 more Ge at 3.86 Å]", "Pd1 and Pd2": "4 Ge at 2.54 Å, 4 Pd at 3.09 Å and 4 La at 3.37 Å", "Pd3": "3 Ge (1 at 2.49 and 2 at 2.54 Å), 2 Ga at 2.54 Å and 4 La at 3.33 Å", "Ga": "4 Pd at 2.54 Å, 4 Ge at 3.09 Å and 4 La at 3.34 Å", "Ge1": "4 Pd at 2.54 Å, 4 Ga at 3.09 Å and 4 La at 3.34 Å", "Ge2": "5 Pd (1 at 2.49 and 4 at 2.54 Å) and 4 La at 3.34 Å [1 more La at 3.86 Å]"}, "lowest_mixture_of_other_formulas": [{"formula": "LaPd2Ge2", "space_group": "I4/mmm", "share_of_atoms": 0.5, "formation_energy_eV_per_atom": -0.886, "structure_is_from": "the Materials Project"}, {"formula": "LaPd2GaGe", "space_group": "P4/nmm", "share_of_atoms": 0.5, "formation_energy_eV_per_atom": -0.893, "structure_is_by_analogy": true}], "energy_above_that_mixture_meV_per_atom": -6}, "structure": {"cell": {"a": 4.374, "c": 10.17}, "sites": [["La", "2g", 0, 0.5, 0.2517], ["Pd", "1a", 0, 0, 0], ["Pd", "1b", 0.5, 0.5, 0], ["Pd", "2g", 0, 0.5, 0.6271], ["Ga", "1c", 0.5, 0.5, 0.5], ["Ge", "1d", 0, 0, 0.5], ["Ge", "2g", 0, 0.5, 0.8722]], "relaxed_in": "r²SCAN", "before_relaxation": {"source": "a calculated one from the Alexandria database", "space_group": "P-4m2", "cell": {"a": 4.396, "c": 10.243}, "sites": [["La", "2g", 0, 0.5, 0.2529], ["Pd", "1a", 0, 0, 0], ["Pd", "1b", 0.5, 0.5, 0], ["Pd", "2g", 0, 0.5, 0.6298], ["Ga", "1c", 0.5, 0.5, 0.5], ["Ge", "1d", 0, 0, 0.5], ["Ge", "2g", 0, 0.5, 0.8732]]}}, "notes_on_the_results": {"notes": ["The formation energy is relative to double hcp La, fcc Pd (ferromagnetic in r²SCAN, unlike the real metal; the moments lower that metal by about 10 meV per Pd atom), α-Ga and diamond Ge.", "The relaxed crystal is itself among the listed phases, one from Alexandria.", "No lower state came from starting with parallel or opposed spins."]}, "run_times": {"relaxation_and_ground_state": ["The learned potential PET-MAD, first guess at the structure, which DFT may not use (10 atoms): 14 s on 4 vCPUs (AMD EPYC).", "r²SCAN single point, 9 runs (10 atoms): from 13 s (192 k-points, light settings) to 28 s (432 k-points) on 4 vCPUs (AMD EPYC), summing to 3.2 min.", "r²SCAN single point, 3 runs (20 atoms, spin-polarised, light settings): from 20 s (96 k-points) to 38 s (128 k-points) on 16 vCPUs (AMD EPYC), summing to 90 s.", "r²SCAN relaxation (10 atoms, 196 k-points, 4 steps): 26 s on 4 vCPUs (AMD EPYC).", "r²SCAN single point with band energies (10 atoms, 256 k-points, bands at 115 k-points): 12 s on 16 vCPUs (AMD EPYC).", "Together these used 43 vCPU-minutes."]}}